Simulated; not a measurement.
{"formula": "W2MoS6", "space_group": "P-6m2", "property": "spin–orbit splittings at the band edges", "method": {"name": "r²SCAN with spin–orbit coupling", "program": "dft", "known_error": "In our tests on 11 semiconductors with no atom heavier than tellurium, r²SCAN's split-off energies were typically 5% under the measured ones (in Carrier and Wei, arXiv:cond-mat/0403409), while its gaps are usually too narrow, and its spin splittings have had only one test against measurement (Sakano et al., arXiv:1205.3005)."}, "notes": ["The bands, and so the gap, were made self-consistent with spin–orbit coupling, with no atom moved."], "caution": "The crystal's structure or ground state is in some doubt; see the notes after the results.", "structure": {"cell": {"a": 3.17, "c": 19.291}, "sites": [["W", "2g", 0, 0, 0.3231], ["Mo", "1c", "1/3", "2/3", 0], ["S", "2g", 0, 0, 0.0807], ["S", "2h", "1/3", "2/3", 0.2421], ["S", "2h", "1/3", "2/3", 0.4041]], "relaxed_in": "r²SCAN+rVV10", "starting_structure": "a calculated one from the Alexandria database"}, "values": {"r²SCAN_gap_without_the_coupling_eV": 1.05, "r²SCAN_gap_with_the_coupling_eV": 1.03, "valence_top_at": "A", "conduction_bottom_at": "K", "valence_spin_splitting_meV": 0, "valence_spin_splitting_coefficient_α_eV_Å": "under 0.05", "conduction_spin_splitting_meV": 3}, "ground_state": {"method": "r²SCAN+rVV10", "program": "dft", "energy_above_hull_meV_per_atom": 8, "magnetic_order": "none"}, "notes_on_the_results": {"notes": ["Without the coupling, neither edge is a threefold level that lies clear of the other bands, so no split-off energy is given.", "Spins at the valence edge: the band's two branches lie within 1 meV of each other. Near A they have no splitting that is linear in k, or one with a coefficient under 0.05 eV Å.", "Spins at the conduction edge: the band's two branches lie 2.7 meV apart. The edge is a valley away from the k-points at which time reversal makes them meet, so it has no linear coefficient.", "The remaining notes are on the crystal's structure and ground state.", "At its size, the gap in r²SCAN+rVV10 is typically 20 to 40% too narrow, by our tests, and can be under half the real one."]}, "run_times": {"this_property": ["r²SCAN single point, 2 runs (9 atoms): 9 s (98 k-points) and 14 s (288 k-points) on 4 vCPUs (AMD EPYC).", "r²SCAN single point with band energies, 2 runs (9 atoms, 98 k-points): 10 s (bands at 15 k-points) and 17 s (bands at 67 k-points) on 4 vCPUs (AMD EPYC).", "r²SCAN+SOC single point with band energies (9 atoms, 98 k-points, with a search for the band edges over many further k-points): 16 s on 16 vCPUs (AMD EPYC).", "Together these used 7.6 vCPU-minutes."]}}